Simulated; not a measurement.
{"material": "amorphous Sc₀.₈Ti₀.₂O₀.₉₇N₀.₄₂ on SiGe", "family": "amorphous insulators on silicon, germanium and other cubic channels", "design": {"channel": "SiGe", "host": "Sc", "guest": "Ti", "share": 0.2, "nitrogen": 0.3}, "what": "one cell of amorphous Sc₀.₈Ti₀.₂O₀.₉₇N₀.₄₂", "formula": "Sc37Ti9N19O45", "method": "Quenched from the melt with the learned potential PET-MAD, which also gave the vibrations, and relaxed with its cell in r²SCAN (our DFT code). The gap with vibrations is from one snapshot, so its difference from the gap at rest is noisy. A gap is at Γ. It passes over one filled level for every 20 anions, and up to as many empty ones that are spread over fewer than ten atoms. The optical permittivity is from r²SCAN in VASP.", "check_against_measurements": {"summary": "This method failed its check, against internal photoemission from one group on 12 channels and photoemission from seven groups on silicon. Between channels, a change in the insulator's conduction edge over the channel's valence edge was 0.68 eV off (root mean square), where 0.5 was allowed and predicting no change gives 0.70. A change of insulator was 0.69 eV off for electrons, against 0.64, and 0.87 for holes, against 0.92. Without silica, both were about twice as far off as predicting no change. Against internal photoemission, the conduction edges of insulators other than silica lay 0.5 eV too low on silicon, on average, and 0.5 eV too high on germanium. Barriers for holes were 0.7 eV too high on average, and Al₂O₃'s and HfO₂'s on silicon 0.9 to 2.3 eV too high. Nine of the alloy channels weren't compared, SiGe among them. The channel's gap, which the barrier for electrons subtracts, is unchecked, as are the density, the permittivity and the bonds.", "properties": {}}, "caveats": ["By our own rule, a cell is partly crystallised if its cations' strongest Bragg peak is over half a perfect crystal's. Glassy ones have 0.15 to 0.4 of it, and some lie between.", "The hybrid's gaps of these glasses can miss those of real films by about 2 eV either way. Silica's is 9.9 eV against a measured 8.9 (Afanas'ev and Stesmans, 2000)."], "quench_ps": 13.8, "partly_crystallised": false, "density_g_cm3": 3.749, "optical_permittivity_zz": 5.357, "gap_ev": {"r2scan": 2.988, "hse06": 3.884, "dielectric_dependent_pbe0": 4.105, "dielectric_dependent_pbe0_with_vibrations": 3.84}, "cations": {"Sc": {"anions_around": 5.784, "median_bond_angstrom": 2.144}, "Ti": {"anions_around": 5.111, "median_bond_angstrom": 1.973}}, "largest_force_left_ev_angstrom": 0.036, "structure_from_learned_potential": {"lattice_angstrom": [[11.166, 0.0, 0.0], [0.0, 11.166, 0.0], [0.0, 0.0, 11.166]], "sites_fractional": [["Sc", 0.328, 0.4592, 0.5212], ["O", 0.1688, 0.2571, 0.9223], ["Ti", 0.9204, 0.5395, 0.1737], ["Sc", 0.9264, 0.1286, 0.0833], ["N", 0.9389, 0.8633, 0.7925], ["N", 0.0126, 0.3224, 0.4869], ["N", 0.3026, 0.4365, 0.1116], ["Sc", 0.4195, 0.2352, 0.704], ["O", 0.6687, 0.6993, 0.0888], ["O", 0.7939, 0.7506, 0.49], ["O", 0.089, 0.6381, 0.705], ["O", 0.7802, 0.9104, 0.2764], ["O", 0.6232, 0.6318, 0.3694], ["N", 0.7685, 0.3756, 0.7537], ["Ti", 0.696, 0.0706, 0.5926], ["Sc", 0.1751, 0.7773, 0.4885], ["Ti", 0.0819, 0.2945, 0.33], ["O", 0.7151, 0.4473, 0.5177], ["Sc", 0.0342, 0.6525, 0.8839], ["Sc", 0.7017, 0.6082, 0.9167], ["O", 0.1776, 0.755, 0.9126], ["Sc", 0.5525, 0.6153, 0.2038], ["Sc", 0.6019, 0.3095, 0.5106], ["O", 0.3353, 0.1188, 0.5709], ["Sc", 0.0683, 0.48, 0.5875], ["O", 0.1655, 0.5832, 0.4681], ["O", 0.4157, 0.6907, 0.0957], ["N", 0.0779, 0.4931, 0.9576], ["O", 0.8012, 0.4696, 0.2613], ["Sc", 0.7661, 0.9436, 0.8492], ["Sc", 0.6444, 0.839, 0.4006], ["O", 0.3232, 0.0135, 0.2859], ["N", 0.2486, 0.8658, 0.64], ["O", 0.5348, 0.8066, 0.5372], ["Sc", 0.4673, 0.5204, 0.7612], ["Sc", 0.3512, 0.8312, 0.2157], ["N", 0.595, 0.1821, 0.6657], ["Sc", 0.8695, 0.2882, 0.6021], ["O", 0.8641, 0.5959, 0.8094], ["N", 0.2348, 0.3452, 0.3722], ["N", 0.9185, 0.6921, 0.2545], ["Sc", 0.7211, 0.3516, 0.1302], ["Sc", 0.4491, 0.6826, 0.4509], ["O", 0.3038, 0.5597, 0.8451], ["N", 0.8515, 0.1254, 0.7158], ["Sc", 0.1689, 0.2256, 0.545], ["Sc", 0.7664, 0.0881, 0.3472], ["Sc", 0.922, 0.7188, 0.6553], ["Sc", 0.5807, 0.784, 0.7058], ["O", 0.8154, 0.4894, 0.0324], ["Sc", 0.0181, 0.1866, 0.8165], ["N", 0.1019, 0.1733, 0.1631], ["O", 0.8999, 0.5562, 0.5722], ["Sc", 0.9617, 0.9888, 0.6365], ["Sc", 0.1998, 0.535, 0.2939], ["Sc", 0.9153, 0.8477, 0.3941], ["O", 0.1551, 0.9319, 0.1084], ["Sc", 0.4397, 0.0798, 0.4154], ["O", 0.3152, 0.7768, 0.3862], ["N", 0.8684, 0.9604, 0.0185], ["O", 0.3771, 0.6143, 0.6107], ["O", 0.6351, 0.2958, 0.9824], ["O", 0.4742, 0.391, 0.6084], ["N", 0.0887, 0.8803, 0.3265], ["O", 0.0101, 0.8293, 0.5513], ["O", 0.5567, 0.4212, 0.1759], ["N", 0.0462, 0.4375, 0.2274], ["O", 0.9683, 0.7489, 0.0341], ["N", 0.1965, 0.6842, 0.1836], ["O", 0.013, 0.3547, 0.7434], ["O", 0.6996, 0.9256, 0.6779], ["O", 0.1168, 0.1239, 0.3987], ["Sc", 0.908, 0.4217, 0.8833], ["N", 0.6321, 0.6079, 0.7242], ["Ti", 0.0765, 0.788, 0.1808], ["Sc", 0.81, 0.8096, 0.1267], ["Ti", 0.7545, 0.5135, 0.6701], ["O", 0.4873, 0.2486, 0.3794], ["O", 0.6301, 0.0599, 0.902], ["Ti", 0.2662, 0.0153, 0.6919], ["Ti", 0.0068, 0.8989, 0.9416], ["O", 0.8965, 0.2453, 0.9492], ["O", 0.3959, 0.5269, 0.3487], ["O", 0.8004, 0.1932, 0.197], ["O", 0.7566, 0.212, 0.4834], ["O", 0.6732, 0.7936, 0.8823], ["O", 0.075, 0.0502, 0.9203], ["O", 0.8671, 0.0076, 0.4811], ["Sc", 0.268, 0.6061, 0.0244], ["Sc", 0.7071, 0.2193, 0.8308], ["O", 0.1108, 0.0962, 0.6731], ["N", 0.3576, 0.0695, 0.8272], ["Ti", 0.4708, 0.0688, 0.9539], ["N", 0.2279, 0.37, 0.6421], ["Sc", 0.2078, 0.4054, 0.8225], ["O", 0.4396, 0.7685, 0.8175], ["Sc", 0.5126, 0.7845, 0.9793], ["Sc", 0.2192, 0.1044, 0.0138], ["Sc", 0.3971, 0.3631, 0.2641], ["Sc", 0.2703, 0.7218, 0.7566], ["N", 0.6135, 0.0264, 0.4384], ["O", 0.5402, 0.535, 0.9378], ["O", 0.4, 0.1851, 0.0472], ["O", 0.4397, 0.9343, 0.0441], ["Sc", 0.7887, 0.5811, 0.4098], ["Ti", 0.1568, 0.0295, 0.2717], ["O", 0.4046, 0.3514, 0.8368], ["Sc", 0.471, 0.3741, 0.0044], ["Sc", 0.1378, 0.3602, 0.0779], ["O", 0.5146, 0.7984, 0.2779]]}, "structure_after_r2scan": {"lattice_angstrom": [[11.23, -0.301, -0.178], [-0.301, 11.029, -0.084], [-0.178, -0.084, 11.027]], "sites_fractional": [["Sc", 0.3595, 0.451, 0.5182], ["O", 0.1627, 0.2481, 0.9292], ["Ti", 0.9225, 0.5309, 0.1698], ["Sc", 0.9052, 0.1331, 0.0968], ["N", 0.9448, 0.8538, 0.7804], ["N", 0.0164, 0.3297, 0.4848], ["N", 0.2971, 0.4526, 0.1145], ["Sc", 0.4303, 0.2209, 0.7276], ["O", 0.6612, 0.709, 0.0844], ["O", 0.8009, 0.7388, 0.4879], ["O", 0.0916, 0.6368, 0.6973], ["O", 0.7757, 0.9074, 0.2614], ["O", 0.6565, 0.6393, 0.3185], ["N", 0.7652, 0.3595, 0.738], ["Ti", 0.6902, 0.0547, 0.5897], ["Sc", 0.172, 0.8208, 0.4688], ["Ti", 0.0795, 0.3006, 0.3322], ["O", 0.6853, 0.4634, 0.5111], ["Sc", 0.0333, 0.6488, 0.8735], ["Sc", 0.6967, 0.6021, 0.9219], ["O", 0.1794, 0.7588, 0.9096], ["Sc", 0.5241, 0.6099, 0.2046], ["Sc", 0.6059, 0.3004, 0.5321], ["O", 0.3237, 0.1258, 0.6021], ["Sc", 0.0894, 0.5053, 0.5573], ["O", 0.1911, 0.634, 0.4528], ["O", 0.4172, 0.7171, 0.0752], ["N", 0.0698, 0.4915, 0.956], ["O", 0.8103, 0.4491, 0.2587], ["Sc", 0.7804, 0.9393, 0.8387], ["Sc", 0.6422, 0.8122, 0.3898], ["O", 0.3203, 0.0951, 0.288], ["N", 0.247, 0.8782, 0.6493], ["O", 0.5468, 0.7714, 0.5291], ["Sc", 0.4576, 0.5122, 0.7726], ["Sc", 0.3576, 0.8542, 0.1952], ["N", 0.5922, 0.1575, 0.6734], ["Sc", 0.8858, 0.2808, 0.6083], ["O", 0.8646, 0.5873, 0.8035], ["N", 0.2393, 0.351, 0.3747], ["N", 0.9229, 0.6903, 0.2401], ["Sc", 0.7016, 0.3481, 0.1331], ["Sc", 0.3994, 0.7125, 0.4528], ["O", 0.298, 0.5632, 0.8477], ["N", 0.8482, 0.1088, 0.7232], ["Sc", 0.1709, 0.2343, 0.5517], ["Sc", 0.7466, 0.0814, 0.3461], ["Sc", 0.9257, 0.7123, 0.6395], ["Sc", 0.5835, 0.7635, 0.7043], ["O", 0.8058, 0.4787, 0.0278], ["Sc", 0.0138, 0.167, 0.8315], ["N", 0.0833, 0.1786, 0.1692], ["O", 0.9015, 0.5395, 0.5658], ["Sc", 0.9566, 0.9875, 0.6265], ["Sc", 0.2272, 0.5336, 0.284], ["Sc", 0.9092, 0.8472, 0.3813], ["O", 0.1889, 0.944, 0.113], ["Sc", 0.4207, 0.0571, 0.4444], ["O", 0.3285, 0.8837, 0.4015], ["N", 0.9016, 0.9727, 0.001], ["O", 0.384, 0.6155, 0.6213], ["O", 0.5973, 0.2566, 0.9714], ["O", 0.4783, 0.3783, 0.6333], ["N", 0.0766, 0.8966, 0.3125], ["O", 0.012, 0.8341, 0.5392], ["O", 0.5432, 0.3981, 0.1843], ["N", 0.0537, 0.4441, 0.228], ["O", 0.978, 0.7526, 0.025], ["N", 0.2144, 0.7046, 0.195], ["O", 0.013, 0.33, 0.7528], ["O", 0.6997, 0.9093, 0.671], ["O", 0.1113, 0.1297, 0.4054], ["Sc", 0.9046, 0.4134, 0.8791], ["N", 0.6306, 0.589, 0.7379], ["Ti", 0.0868, 0.7929, 0.175], ["Sc", 0.8155, 0.8048, 0.1147], ["Ti", 0.7508, 0.5077, 0.6687], ["O", 0.4772, 0.2443, 0.4107], ["O", 0.6394, 0.0317, 0.9136], ["Ti", 0.2455, 0.0189, 0.726], ["Ti", 0.0259, 0.8938, 0.9245], ["O", 0.8875, 0.2403, 0.9533], ["O", 0.4029, 0.5524, 0.3584], ["O", 0.7688, 0.1878, 0.1945], ["O", 0.7537, 0.207, 0.4919], ["O", 0.6899, 0.7865, 0.8798], ["O", 0.1342, 0.0185, 0.8718], ["O", 0.855, 0.0027, 0.4747], ["Sc", 0.2681, 0.6212, 0.0204], ["Sc", 0.7092, 0.2009, 0.8292], ["O", 0.0976, 0.1053, 0.6676], ["N", 0.3756, 0.0785, 0.8578], ["Ti", 0.4994, 0.0958, 0.9789], ["N", 0.2232, 0.4005, 0.6317], ["Sc", 0.1967, 0.4035, 0.8154], ["O", 0.4491, 0.7757, 0.8199], ["Sc", 0.5353, 0.8169, 0.9787], ["Sc", 0.2425, 0.1008, 0.0054], ["Sc", 0.3811, 0.2811, 0.2627], ["Sc", 0.2769, 0.7207, 0.7506], ["N", 0.6012, 0.0109, 0.4369], ["O", 0.5377, 0.5201, 0.9512], ["O", 0.3916, 0.1988, 0.0809], ["O", 0.4662, 0.9596, 0.0757], ["Sc", 0.7877, 0.5667, 0.4021], ["Ti", 0.1536, 0.0539, 0.2672], ["O", 0.3761, 0.3487, 0.8441], ["Sc", 0.444, 0.3756, 0.0166], ["Sc", 0.1323, 0.3623, 0.076], ["O", 0.4869, 0.7754, 0.2913]]}, "run_times": ["r²SCAN and HSE06 on the channel's crystal in our DFT code (8 atoms): 40 s on 16 vCPUs (AMD EPYC).", "melt, quench and vibrations of the glass with PET-MAD, 6 runs (110 atoms): 1,039 to 2,743 s each on 4 vCPUs (AMD EPYC, Intel Xeon).", "r²SCAN relaxation of the glass in our DFT code, 6 runs (110 atoms): 439 to 828 s each on 16 vCPUs (Intel Xeon).", "levels of the glass in our DFT code, once with HSE06 and twice with dielectric-dependent PBE0, 6 runs (110 atoms): 447 to 686 s each on 16 vCPUs (AMD EPYC, Intel Xeon).", "melt and quench of the insulator on the channel with PET-MAD, 10 runs (231 atoms): 838 to 1,572 s each on 16 vCPUs (AMD EPYC, Intel Xeon).", "r²SCAN relaxation of the stack in our DFT code, 10 runs (231 atoms): 245 to 659 s each on 16 vCPUs (AMD EPYC, Intel Xeon)."]}